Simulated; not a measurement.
{"material": "amorphous SiO₂/largely crystalline HfO₂ with an oxide layer of 75% Gd and 25% Mg", "family": "dipole layers between amorphous silica and largely crystalline hafnia", "design": {"dopant": "Gd", "codopant": "Mg", "share": 25}, "added_cations_1e14_per_cm2": {"Gd": 5.44, "Mg": 1.81}, "method": "Learned potentials made this structure. NEP89 quenched the two films, and PET-MAD relaxed them, and then, with every mass set to 25 u, melted the middle of the stack at 5000 K, held it at 3200 K for 4.5 ps, cooled it to 1400 K in 9 ps and then to 100 K, and relaxed it. r²SCAN in VASP at 420 eV (PAW, Γ point, dipole correction) then relaxed it for up to 12 steps, towards 0.12 eV/Å. Atoms tagged 0 stayed where the potentials put them, and those tagged 2 moved as one body. A threshold shift is the vacuum step of a blank, which is the same stack with a layer of HfO₂, less this stack's. The learned potential is poor for open 4f shells, so it melted Y in place of Gd, and only the DFT relaxation tells the two apart. There Gd is trivalent, with its 4f electrons held in the core, so their levels are left out of the gap. Our DFT code has no PAW file of Eu, Gd or Yb with 4f in the core, so VASP calculated these cells. The undoped ones are our DFT code's.", "check_against_measurements": "This method missed its check: for six elements, differences between mean shifts were 0.32 V off, where 0.25 was allowed and predicting no change gives 0.44. That supports a large change's direction, and not its size. The other quantities are unchecked. Measured with Gd alone, in other stacks: about −0.35 V from a cap of unknown dose, though +0.11 V without the gate's silicon overlayer (Caraveo-Frescas et al., Applied Physics Letters, 2012).", "limits": "There is no silicon channel, gate metal or fixed charge, and the layer was put at the interface by hand. The potentials have no explicit long-range electrostatics. PET-MAD's energies favour large dipoles more than r²SCAN's do, so it probably exaggerates differences between layers. The slab's free faces can set its gap. The melt's height is fixed by an assumed volume for each oxide, which the added thickness mostly repeats.", "note": "This is one small glass. Its step scatters from glass to glass by 0.6 to 1.2 V, depending on the layer, so only the mean of many is a prediction. A state's shares are of its weight inside VASP's PAW spheres, and another division would give other shares.", "zero_of_the_shifts": "The blank only adds HfO₂ to HfO₂, which should shift nothing, yet its vacuum step lies 0.26 ± 0.05 V from that of the stack with no layer, for an unknown cause. So the zero of these shifts is unsure by about that much, and those from the blank were mostly more negative than the measured ones.", "threshold_shift_of_all_cells_V": {"mean": -0.456, "standard_error": 0.075, "cells": 126, "mean_from_the_stack_with_no_layer": -0.186}, "r2SCAN": {"vacuum_step_hafnia_less_silica_eV": -0.826, "slab_gap_eV": 4.156, "highest_filled_state_shares": {"O": 0.91, "Si": 0.0, "Hf": 0.04, "Mg": 0.0, "Gd": 0.04}, "lowest_empty_state_shares": {"O": 0.15, "Si": 0.0, "Hf": 0.77, "Mg": 0.0, "Gd": 0.07}, "threshold_shift_V": -0.723, "largest_force_left_eV_per_angstrom": 0.229, "dopants": {"Gd": {"effective_coordination_number": 5.07, "oxygen_bond_angstrom": 2.281, "share_of_its_oxygens_on_Si": 0.5, "share_of_its_oxygens_on_Hf": 0.54}, "Mg": {"effective_coordination_number": 4.7, "oxygen_bond_angstrom": 2.064, "share_of_its_oxygens_on_Si": 0.45, "share_of_its_oxygens_on_Hf": 0.64}}, "Si_O_Si_bridges": 41, "oxygens_on_one_Si": 14, "O_O_bonds": 0}, "structure_from_the_learned_potentials": {"cell_angstrom": [10.5, 10.5, 29.0], "elements": "O O Si O O O O O O O Si O O O Si Si O O Si Si O O Si Si O O Si O Si Si O Si Si Si Si Si O Si Si O Si O Si O O O O O Si O O O O O O Si O O O O O O O Si O O Si O O O O O Hf O O Hf O O O O O Hf Hf Hf O Hf O O O O Hf O O O Hf O O Hf Hf O O O O O O O Hf O O O Hf Hf Hf O O O O O O O O Hf O O O Hf Hf Hf O Hf O Hf O O Hf O O O O Hf Hf Hf O O O Mg Gd O O O O Gd O O Mg O O Gd O Gd O Gd Gd", "tags": "0101110100101101000010010111110001110000000001010000111101111101111110002112122122111122222122111122112112122111211221212211211212222112112212211111111111111111111", "positions_angstrom": [[8.918, 8.432, 8.471], [3.678, 1.698, 11.348], [9.775, 1.052, 7.238], [7.937, 9.955, 10.217], [10.294, 8.647, 10.566], [5.834, 0.345, 11.246], [4.837, 8.443, 8.069], [1.99, 2.857, 12.81], [6.283, 1.078, 8.685], [0.777, 1.049, 6.65], [8.504, 2.898, 15.387], [5.702, 6.305, 5.641], [0.604, 0.508, 11.281], [4.633, 6.42, 9.995], [7.134, 6.383, 6.513], [3.514, 2.962, 12.342], [3.78, 4.45, 5.386], [2.109, 9.531, 5.525], [1.842, 8.138, 6.367], [5.511, 2.351, 8.039], [3.795, 4.998, 17.758], [2.535, 3.349, 7.34], [4.111, 5.93, 6.037], [8.591, 3.458, 10.537], [6.579, 3.515, 7.817], [9.777, 9.401, 12.99], [0.322, 1.578, 10.11], [4.051, 7.245, 12.934], [0.352, 9.485, 11.832], [8.759, 8.537, 10.075], [4.159, 5.885, 7.66], [8.142, 3.76, 7.539], [2.794, 3.078, 8.909], [2.87, 6.826, 15.125], [3.363, 5.519, 10.551], [2.511, 7.444, 12.492], [8.94, 2.442, 6.938], [2.239, 0.499, 6.223], [9.228, 8.556, 6.881], [8.087, 7.658, 6.111], [5.133, 6.892, 8.504], [8.111, 5.044, 6.514], [3.501, 2.99, 6.075], [4.367, 2.756, 9.108], [4.866, 2.257, 6.565], [10.075, 2.846, 10.808], [2.849, 6.98, 5.718], [8.072, 4.642, 11.493], [3.508, 9.333, 8.399], [3.264, 0.193, 7.505], [6.653, 6.576, 8.055], [2.259, 8.384, 7.936], [8.055, 7.318, 10.931], [2.261, 6.506, 11.2], [3.922, 4.487, 11.719], [4.211, 0.159, 11.399], [0.204, 7.961, 6.423], [2.551, 4.534, 9.586], [7.603, 2.15, 10.652], [6.598, 6.303, 12.991], [4.164, 10.241, 13.008], [4.598, 3.04, 13.528], [8.663, 4.085, 9.05], [6.964, 0.736, 10.147], [3.669, 9.827, 10.023], [9.243, 6.252, 13.196], [8.022, 6.161, 12.159], [1.734, 2.03, 9.472], [1.748, 6.914, 13.891], [9.102, 10.183, 6.628], [2.8, 1.732, 5.293], [9.939, 0.973, 8.857], [10.39, 8.131, 23.281], [4.961, 10.287, 19.879], [3.469, 7.542, 18.433], [6.889, 2.883, 23.283], [1.713, 0.257, 19.995], [1.642, 4.176, 23.655], [3.39, 1.408, 21.894], [1.273, 8.2, 19.442], [10.388, 9.382, 21.697], [3.39, 2.882, 23.281], [9.612, 4.295, 18.302], [1.434, 1.208, 18.202], [1.112, 4.489, 17.761], [8.102, 7.256, 17.485], [8.64, 1.737, 23.707], [3.39, 6.659, 21.895], [6.891, 6.658, 21.895], [8.638, 9.426, 23.655], [8.64, 5.546, 22.182], [3.696, 8.202, 15.393], [10.39, 6.66, 21.891], [1.638, 1.735, 23.705], [0.844, 2.321, 14.295], [8.664, 5.063, 19.972], [10.396, 2.43, 18.714], [2.468, 4.029, 16.448], [3.39, 8.132, 23.282], [5.139, 1.736, 23.707], [2.982, 2.571, 18.399], [9.92, 6.31, 17.85], [10.389, 1.409, 21.895], [4.68, 0.936, 15.817], [1.791, 6.601, 16.337], [5.14, 6.986, 23.707], [5.139, 6.603, 17.611], [6.889, 9.381, 21.699], [10.389, 4.133, 21.701], [9.09, 4.21, 16.233], [6.932, 9.479, 19.594], [8.76, 1.174, 18.219], [6.891, 8.131, 23.282], [1.155, 4.259, 14.987], [6.907, 5.535, 17.948], [5.135, 4.176, 23.656], [8.636, 4.178, 23.657], [0.915, 0.326, 14.615], [6.89, 1.409, 21.895], [8.599, 8.432, 18.971], [8.642, 6.985, 23.707], [5.14, 0.295, 22.182], [3.006, 10.317, 17.75], [5.315, 2.892, 19.434], [3.389, 4.132, 21.697], [3.587, 4.083, 19.609], [6.804, 4.284, 19.588], [1.638, 0.296, 22.18], [1.977, 5.396, 20.007], [5.139, 5.546, 22.183], [5.139, 9.426, 23.655], [8.638, 0.297, 22.182], [6.889, 4.131, 21.699], [6.152, 7.938, 18.66], [3.086, 9.222, 19.521], [1.638, 9.426, 23.653], [5.118, 5.438, 20.029], [1.922, 2.068, 16.152], [3.39, 9.38, 21.698], [10.39, 2.882, 23.283], [1.564, 6.537, 18.413], [1.639, 5.546, 22.183], [1.638, 6.986, 23.707], [6.921, 0.271, 18.039], [9.08, 7.893, 15.858], [4.976, 5.132, 13.4], [2.942, 10.307, 15.305], [6.283, 7.289, 16.121], [6.967, 2.929, 15.018], [1.837, 8.887, 12.221], [7.922, 3.01, 18.441], [5.81, 8.151, 14.132], [10.378, 10.445, 17.855], [3.805, 5.481, 15.124], [10.225, 9.346, 19.676], [8.858, 1.47, 16.174], [9.435, 2.712, 14.049], [10.24, 6.031, 15.024], [8.619, 0.227, 20.068], [5.908, 1.29, 14.099], [7.072, 9.916, 14.315], [4.905, 1.213, 18.006], [9.224, 9.907, 14.928]]}, "structure_after_r2SCAN": {"cell_angstrom": [10.5, 10.5, 29.0], "elements": "O O Si O O O O O O O Si O O O Si Si O O Si Si O O Si Si O O Si O Si Si O Si Si Si Si Si O Si Si O Si O Si O O O O O Si O O O O O O Si O O O O O O O Si O O Si O O O O O Hf O O Hf O O O O O Hf Hf Hf O Hf O O O O Hf O O O Hf O O Hf Hf O O O O O O O Hf O O O Hf Hf Hf O O O O O O O O Hf O O O Hf Hf Hf O Hf O Hf O O Hf O O O O Hf Hf Hf O O O Mg Gd O O O O Gd O O Mg O O Gd O Gd O Gd Gd", "tags": "0101110100101101000010010111110001110000000001010000111101111101111110002112122122111122222122111122112112122111211221212211211212222112112212211111111111111111111", "positions_angstrom": [[8.918, 8.432, 8.471], [3.721, 1.782, 11.336], [9.775, 1.052, 7.238], [7.953, 9.977, 10.221], [10.302, 8.67, 10.538], [5.836, 0.378, 11.22], [4.837, 8.443, 8.069], [1.905, 3.016, 12.55], [6.283, 1.078, 8.685], [0.777, 1.049, 6.65], [8.494, 3.211, 15.169], [5.702, 6.305, 5.641], [0.54, 0.551, 11.274], [4.649, 6.445, 9.984], [7.134, 6.383, 6.513], [3.472, 3.081, 12.273], [3.78, 4.45, 5.386], [2.109, 9.531, 5.525], [1.842, 8.138, 6.367], [5.511, 2.351, 8.039], [3.742, 5.307, 17.555], [2.535, 3.349, 7.34], [4.111, 5.93, 6.037], [8.575, 3.484, 10.542], [6.579, 3.515, 7.817], [9.897, 9.317, 13.01], [0.304, 1.615, 10.101], [4.109, 7.375, 12.733], [0.378, 9.513, 11.792], [8.767, 8.554, 10.064], [4.159, 5.885, 7.66], [8.142, 3.76, 7.539], [2.794, 3.078, 8.909], [2.925, 7.04, 14.94], [3.357, 5.566, 10.498], [2.569, 7.558, 12.32], [8.94, 2.442, 6.938], [2.239, 0.499, 6.223], [9.228, 8.556, 6.881], [8.087, 7.658, 6.111], [5.133, 6.892, 8.504], [8.111, 5.044, 6.514], [3.501, 2.99, 6.075], [4.367, 2.756, 9.108], [4.866, 2.257, 6.565], [10.062, 2.884, 10.797], [2.849, 6.98, 5.718], [7.992, 4.662, 11.459], [3.508, 9.333, 8.399], [3.264, 0.193, 7.505], [6.653, 6.576, 8.055], [2.259, 8.384, 7.936], [8.031, 7.341, 10.874], [2.248, 6.586, 11.067], [3.96, 4.573, 11.666], [4.208, 0.226, 11.344], [0.204, 7.961, 6.423], [2.551, 4.537, 9.573], [7.594, 2.166, 10.667], [6.616, 6.376, 12.947], [4.162, 10.319, 12.941], [4.447, 3.164, 13.546], [8.663, 4.085, 9.05], [6.981, 0.752, 10.137], [3.673, 9.875, 9.994], [9.281, 6.285, 13.054], [8.013, 6.191, 12.098], [1.731, 2.036, 9.473], [1.806, 7.06, 13.707], [9.102, 10.183, 6.628], [2.8, 1.732, 5.293], [9.939, 0.973, 8.857], [10.453, 8.398, 22.983], [5.046, 10.526, 19.6], [3.571, 7.811, 18.242], [6.952, 3.15, 22.986], [1.748, 0.51, 19.711], [1.705, 4.443, 23.358], [3.452, 1.675, 21.596], [1.352, 8.46, 19.149], [10.451, 9.65, 21.4], [3.452, 3.149, 22.984], [9.716, 4.534, 18.102], [1.501, 1.431, 17.895], [1.17, 4.745, 17.459], [8.151, 7.43, 17.34], [8.703, 2.004, 23.41], [3.452, 6.926, 21.598], [6.954, 6.925, 21.598], [8.701, 9.693, 23.358], [8.703, 5.813, 21.885], [3.76, 8.408, 15.163], [10.453, 6.927, 21.594], [1.701, 2.002, 23.408], [0.807, 2.571, 14.09], [8.697, 5.358, 19.709], [10.49, 2.658, 18.43], [2.554, 4.19, 16.227], [3.453, 8.399, 22.985], [5.202, 2.003, 23.409], [3.018, 2.846, 18.088], [10.004, 6.536, 17.662], [10.452, 1.676, 21.597], [4.771, 1.109, 15.561], [1.822, 6.945, 16.134], [5.203, 7.253, 23.41], [5.202, 6.809, 17.498], [6.952, 9.648, 21.401], [10.452, 4.4, 21.403], [9.136, 4.459, 16.058], [7.025, 9.719, 19.323], [8.835, 1.433, 17.963], [6.954, 8.398, 22.985], [1.253, 4.452, 14.776], [6.95, 5.701, 17.69], [5.198, 4.444, 23.358], [8.699, 4.445, 23.36], [0.891, 0.587, 14.348], [6.953, 1.676, 21.598], [8.701, 8.712, 18.707], [8.705, 7.252, 23.41], [5.202, 0.562, 21.885], [3.075, 10.562, 17.507], [5.351, 3.151, 19.156], [3.452, 4.399, 21.4], [3.64, 4.318, 19.345], [6.871, 4.501, 19.324], [1.701, 0.563, 21.882], [2.01, 5.611, 19.747], [5.202, 5.813, 21.886], [5.202, 9.693, 23.358], [8.701, 0.564, 21.885], [6.952, 4.398, 21.402], [6.295, 8.095, 18.532], [3.139, 9.487, 19.26], [1.7, 9.694, 23.356], [5.172, 5.683, 19.728], [1.946, 2.245, 15.897], [3.452, 9.648, 21.401], [10.452, 3.149, 22.986], [1.669, 6.775, 18.166], [1.702, 5.813, 21.886], [1.701, 7.253, 23.41], [7.027, 0.483, 17.759], [9.056, 8.058, 15.701], [5.022, 5.219, 13.355], [2.974, 10.517, 15.014], [6.286, 7.528, 16.005], [6.948, 3.283, 14.8], [1.921, 9.013, 12.054], [8.023, 3.246, 18.248], [5.871, 8.334, 13.98], [10.431, 10.703, 17.504], [3.832, 5.676, 14.974], [10.319, 9.612, 19.388], [8.826, 1.77, 15.93], [9.416, 3.017, 13.827], [10.308, 6.25, 14.893], [8.698, 0.493, 19.788], [6.018, 1.505, 13.871], [7.155, 10.13, 14.124], [4.991, 1.436, 17.73], [9.272, 10.093, 14.868]]}, "run_times": ["melt and quench of 2 cells with the learned potential PET-MAD, 64 runs (163 atoms): 2,871 to 4,697 s each on 4 vCPUs (AMD EPYC).", "r²SCAN relaxation in VASP, 126 runs (163 atoms): 988 to 4,144 s each on 16 vCPUs (AMD EPYC, Intel Xeon).", "HSE06 single point in VASP, 4 runs (163 atoms): 1,244 to 1,640 s each on 16 vCPUs (AMD EPYC, Intel Xeon)."]}